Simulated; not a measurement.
{"formula": "Hf5Ti5Sn6", "space_group": "Amm2", "property": "orbital make-up of the electronic states", "method": {"name": "r²SCAN, with Löwdin's projections of the states", "program": "our DFT code", "known_error": "In our tests on 61 crystals, our DFT code and VASP agreed within 0.05 eV on a centre and 1 point on a share nine times in ten, but another choice of orbitals often changes a share by 10 to 60% of itself, and typically moves a centre by 0.1 eV, or by 0.3 for an early metal's d and 0.7 for a metal's p."}, "notes": ["Our DFT code projects the states on free atoms' orbitals, made orthogonal by Löwdin's method, and our own script averages over energy, so counts and shares are approximate.", "A shell's centre is the mean energy of the middle 80% of its filled states, over all its element's atoms, and its marks are the means around their 10% and 90% points. Its count includes its share of the bonds, so a formally empty shell has one too.", "Energies are from the Fermi level, and states are counted down to −17 eV. A shell may have gaps between its marks, so its centre is a mean and needn't be a level. Weight in a distant band can pull a mark far out, and the centre too.", "Densities of states are of both spins, and are converged to about 5%, except beside narrow peaks and in dips. Those at the Fermi level are averaged over about 0.1 eV, so beside a steep edge they take in its tail.", "The rest of the states lies in shells that aren't named, such as most elements' outer s, or in no orbital, as between the atoms. Most metals' empty p shells aren't projected on, so their neighbours' counts and shares take in part of that weight.", "These states are calculated without spin–orbit coupling, which would split Hf 5d and Sn 5p."], "values": {"filled_shells": {"Hf 5d": {"electrons_per_atom": 3.1, "centre_eV": -1.97, "lower_mark_eV": -5.6, "upper_mark_eV": -0.5}, "Ti 3d": {"electrons_per_atom": 3.0, "centre_eV": -1.39, "lower_mark_eV": -4.1, "upper_mark_eV": -0.3}, "Sn 5s": {"electrons_per_atom": 1.3, "centre_eV": -8.22, "lower_mark_eV": -9.8, "upper_mark_eV": -4.8}, "Sn 5p": {"electrons_per_atom": 3.1, "centre_eV": -3.11, "lower_mark_eV": -5.9, "upper_mark_eV": -1.4}}, "states_at_the_fermi_level_per_eV_per_atom": 0.58, "mean_states_per_eV_per_atom_in_ranges_from_the_fermi_level": {"−1.5 to 0 eV": 0.78, "−0.3 to 0 eV": 0.55, "0 to 0.3 eV": 0.7, "0 to 1.5 eV": 0.78}, "shares_at_the_fermi_level_percent": {"Ti 3d": 58, "Hf 5d": 32, "Sn 5p": 4, "the rest": 6}, "states_at_the_fermi_level_per_eV_per_atom_of_its_element": {"Hf 5d": 0.59, "Ti 3d": 1.08, "Sn 5s": 0.006, "Sn 5p": 0.068}}, "structure": {"cell": {"a": 5.516, "b": 14.084, "c": 8.305}, "sites": [["Hf", "2a", 0, 0, 0], ["Hf", "4d", 0, 0.1172, 0.3598], ["Hf", "4e", 0.5, 0.1189, 0.1264], ["Ti", "2b", 0.5, 0, 0.4992], ["Ti", "8f", 0.2503, 0.1681, 0.747], ["Sn", "2a", 0, 0, 0.6426], ["Sn", "2b", 0.5, 0, 0.8438], ["Sn", "4d", 0, 0.2015, 0.044], ["Sn", "4e", 0.5, 0.1959, 0.4472]], "relaxed_in": "r²SCAN", "starting_structure": "a calculated one from the Alexandria database"}, "ground_state": {"method": "r²SCAN", "program": "our DFT code", "energy_above_hull_meV_per_atom": 0, "magnetic_order": "none"}, "notes_on_the_results": {"notes": ["Within 1.5 eV of the Fermi level the density of states, per eV and atom and averaged over about 0.1 eV, is highest (1.40) at the lower end of that range. Within 1.5 eV of the Fermi level it is lowest (0.51) at −0.20 eV."]}, "run_times": {"this_property": ["Our DFT code, r²SCAN single point with density of states (16 atoms, 175 k-points, 972-point k-mesh for the density of states): 4.0 min on 16 vCPUs (Intel Xeon)."]}}